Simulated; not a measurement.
{"formula": "AgGaO2", "space_group": "R-3m", "property": "the bulk modulus, at the volume where the RPA's energy is least", "method": {"name": "the RPA on the bulk modulus, starting from the crystal as relaxed in r²SCAN", "program": "VASP 6.6.1; our DFT code", "by_quantity": ["bulk modulus: RPA"], "in_general": "Exact exchange plus correlation in the random-phase approximation (RPA), on r²SCAN's orbitals (usually PBEsol's with Na), at five volumes, without vibrations. The ground state's method gives the curve's shape. Against measurements listed by Goldzak et al. (2022) and Levämäki et al. (2014), it missed on average by 2% for seven simple insulators, 4% for ten nonmagnetic transition metals and 7% for five soft metals. r²SCAN missed by 3, 8 and 6%. VASP gives the exchange and correlation energies, or our DFT code for a soft metal, and the other repeats them only in a separate check. Our own scripts choose the cells, combine and extrapolate the runs, and fit the curve.", "caveats": ["The error is judged from the energies' scatter and their changes with the settings, and from the error of the volume, on which a modulus depends steeply. It leaves out the RPA's own error."]}, "notes": ["VASP calculated the energy by the RPA, with exact exchange, on r²SCAN's orbitals, at 9.80, 10.83, 11.97, 13.23 and 14.62 Å³ per atom. The cell's shape changes as it does under a slight pressure in r²SCAN. At each volume, r²SCAN relaxed the atoms.", "The exact exchange has a correction for the frozen outer core of Ga, from separate runs with and without those shells in the valence.", "The error is judged from the energies' scatter and their changes with the settings, and from the error of the volume, on which a modulus depends steeply. It leaves out the RPA's own error. The calculations went as far as 108 k-points, with reduced cutoffs on the finest mesh."], "values": {"bulk_modulus_by_the_RPA_in_GPa": 152}, "structure": {"cell": {"a": 2.984, "c": 18.626}, "sites": [["Ag", "3a", 0, 0, 0], ["Ga", "3b", 0, 0, 0.5], ["O", "6c", 0, 0, 0.1128]], "relaxed_in": "r²SCAN", "starting_structure": "a calculated one from the Open Quantum Materials Database"}, "notes_on_the_results": {"notes": ["Bulk modulus by the RPA: 152 ± 9 GPa, at zero pressure and without vibrations. That is at 12.02 Å³ per atom, where its energy is least.", "From the same cells r²SCAN gives 157 GPa, at its own 11.97 Å³ per atom. The two methods' own moduli differ by no more than the error, so this doesn't settle which is the larger.", "At those volumes the RPA's energy lies 284, 62, 0, 51 and 181 meV per atom above the lowest of them, and r²SCAN's figures are 277, 64, 0, 54 and 198.", "r²SCAN's curve is scaled and tilted to fit the RPA's energies, which scatter about it by 5.1 meV per atom. The symmetry is kept, so nothing here tests whether the crystal is stable."], "on_the_method": {"uncertainty_of_the_calculation": {"bulk modulus": "8 GPa"}}}, "run_times": {"this_calculation": ["Our DFT code, r²SCAN relaxation in a fixed cell, 7 runs (4 atoms, 800 k-points): from 8 s to 11 s (both of those: 3 steps) on 4 vCPUs (Intel Xeon), summing to 68 s."]}}